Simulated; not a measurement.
{"formula": "SrTiO3", "space_group": "Pm-3m", "property": "a dopant's or impurity's charge states, levels and formation energy", "of": {"defect": "Ge on Ti's site"}, "series": ["Guests on Ti's site in SrTiO3 (Pm-3m)", "Ge on Ti's site in different crystals"], "results": {"r²SCAN": {"method": {"name": "r²SCAN supercell at one k-point, searched from several starting structures in PBEsol, corrected for its size, and set against HSE06's band edges, with the energies of the states that are stable or nearly so from a larger supercell of 130 atoms", "program": "VASP 6.6.1 for the supercells and the alignment of the band edges, and our DFT code for the host's permittivities, gap in HSE06 and competing phases, with our own scripts for the search, the relaxations and the size correction", "known_error": "As it's run here, against 16 measured levels of s and p elements on a site (12 in Si or Ge), this method was 0.09 eV off on average, or 7% of the gap (34% at worst), where guessing mid-gap is 31% off. That passed our mark. It gave no value for 2 more. The tests of the method as it's run here weren't blind: the calculation, and our rules for which values count, were refined after results on those cases had been seen, though nothing was fitted to them. Formation energies were checked only for 8 interstitial 3d metals in Si, and were 0.43 eV (16%) from measured ones on average, and mostly too low.", "formation_energies": "They are VASP's, all raised by 0.11 eV, which is our DFT code's difference from it on single points at a charge of 0, each with its own elements. That is because VASP's PAW files here are lighter."}, "values": {"host_band_gap_in_HSE06_eV": 3.33, "stable_charges": [0], "further_charges_may_be_stable": true, "transition_levels": [], "formation_energy_with_fermi_level_at_valence_band_top_eV": {"0": 0.11}, "formation_energy_with_fermi_level_in_mid_gap_eV": 0.11, "growth_for_these_energies": {"favours_the_defect": "most", "chemical_potentials_from_elements_at_0_K_eV": {"Ge": 0.0, "Ti": -4.68}, "in_equilibrium_with": ["solid SrGeO₃ from the Materials Project"]}}, "bader_charges": {"method": "Bader's partition of r²SCAN's density in our DFT code, on VASP's structures and spins, in units of e. They are usually much smaller than formal charges.", "by_the_cell's_charge": {"+2": {"guest": 2.58, "atom_that_it_replaces": 2.34, "nearest_neighbours": [{"element": "O", "count": 6, "mean_charge": -1.16, "in_the_perfect_crystal": -1.32}]}, "0": {"guest": 2.55, "atom_that_it_replaces": 2.34, "nearest_neighbours": [{"element": "O", "count": 6, "mean_charge": -1.36, "in_the_perfect_crystal": -1.32}]}}}, "second_code": {"method": "Our DFT code repeated the stable states in r²SCAN as single points on VASP's structures and spins, with its own PAW files and its own energies of the elements. It then searched each for a lower electronic state, with the spin free and the atoms held. The structures, the band edges, any change in a larger supercell and any hydrogen-like estimate are taken from the first calculation, so those aren't checked. For a localised carrier only the closed shell at its structure was repeated, since its energy is taken from that.", "formation_energy_from_the_elements_in_mid_gap": {"VASP_eV": 4.68, "dft_eV": 4.79, "difference_as_percent": 2.3}, "search_by_charge": {"+2": "It found no state more than 0.05 eV lower.", "0": "It found no state more than 0.05 eV lower."}}}, "HSE06": {"method": {"name": "HSE06 supercell at one k-point, with the atoms relaxed from where r²SCAN left them after a search in PBEsol, and corrected for its size, with r²SCAN's changes of energy in a larger supercell of 130 atoms", "program": "Our DFT code, after the semilocal runs in VASP 6.6.1, with our own scripts for the search, the relaxations and the size correction", "known_error": "As it's run here, against 18 measured levels of s and p elements on a site (13 in Si or Ge), this method was 0.08 eV off on average, or 9% of the gap (36% at worst), and mostly too high, where guessing mid-gap is 32% off. That passed our mark. The tests of the method as it's run here weren't blind: the calculation, and our rules for which values count, were refined after results on those cases had been seen, though nothing was fitted to them."}, "values": {"host_band_gap_eV": 3.33, "stable_charges": [0], "further_charges_may_be_stable": true, "transition_levels": []}}, "DD-RSH-CAM": {"method": {"name": "DD-RSH-CAM supercell at one k-point, with the atoms relaxed from where r²SCAN left them after a search in PBEsol, and corrected for its size, with r²SCAN's changes of energy in a larger supercell of 130 atoms", "program": "Our DFT code, after the semilocal runs in VASP 6.6.1, with our own scripts for the search, the relaxations and the size correction", "known_error": "As it's run here, against 16 measured levels of s and p elements on a site (13 in Si or Ge), this method was 0.10 eV off on average, or 10% of the gap (42% at worst), and mostly too high, where guessing mid-gap is 31% off. That passed our mark. It gave no value for 2 more. The tests of the method as it's run here weren't blind: the calculation, and our rules for which values count, were refined after results on those cases had been seen, though nothing was fitted to them."}, "values": {"host_band_gap_eV": 4.27, "stable_charges": [0], "further_charges_may_be_stable": true, "transition_levels": []}}}, "agreement": "The functionals r²SCAN, HSE06 and DD-RSH-CAM agree that this defect stays neutral, with no donor or acceptor level. Further charges may be stable in each. These results aren't independent: the hybrids start from r²SCAN's structures and spins, or from each other's, and try no other charge, and r²SCAN takes HSE06's band edges.", "formation_energy_from_the_elements_in_mid_gap": {"about": "The guest comes from its element at 0 K, and any atom that it replaces returns to its own, so no compound limits their chemical potentials. The Fermi level is in the middle of HSE06's gap, and each method has its own lowest charge there. The elements have r²SCAN's structures and magnetic orders in each method, but for weak moments and moves worth under 0.05 eV, and any change that r²SCAN found in a larger supercell is added in each. Unless it's noted otherwise, the r²SCAN and rev-vdW-DF2 values are VASP's, shifted by our DFT code's difference from it on single points in r²SCAN. The HSE06 value comes from the same code and supercells as its levels, with no dispersion forces. The rev-vdW-DF2 value comes from single points in VASP on r²SCAN's structures and spins, at each charge within 0.5 eV of the lowest in r²SCAN. HSE06's and rev-vdW-DF2's formation energies haven't been checked against measurements. HSE06's value rests on elemental Ti, and a hybrid is poorly suited to a metal with partly filled d bands.", "r²SCAN": {"program": "VASP, shifted towards our DFT code", "charge": 0, "energy_eV": 4.79}, "HSE06": {"program": "our DFT code", "charge": 0, "energy_eV": 4.86, "by_charge_with_fermi_level_at_valence_band_top_eV": {"0": 4.86}}, "rev-vdW-DF2": {"program": "VASP, shifted towards our DFT code", "charge": 0, "energy_eV": 4.66}, "agreement": {"on_the_sign": "they agree", "spread_eV": 0.2, "spread_as_percent_of_the_mean_size": 4}}, "explaining_quantities": {"about": "These are for the first supercell, and the charges that came out stable, except those whose energy is only an estimate. Each functional relaxes from the last one's structure, and stops once it's predicted to gain under 8 meV more (16 in r²SCAN, after its first step), so distances may be a few hundredths of an Å off its own minimum, or still the last one's. One k-point can split bonds that should be equal, by as much as 6% for a soft centre in a narrow gap, and so a splitting of that size doesn't show a real distortion. A guest's move off its site may be false too. Orbitals are Kohn–Sham ones at the supercell's one k-point, which misses the band edges, and count from that functional's own valence-band top with no correction for the cell's charge, so they aren't transition levels. The nearest atoms needn't all be bonded.", "host_band_edges_on_r²SCAN's_structure_with_the_mean_potentials_aligned": {"r²SCAN": {"valence_band_top_eV": 0.0, "conduction_band_bottom_eV": 2.24}, "HSE06": {"valence_band_top_eV": -0.7, "conduction_band_bottom_eV": 2.63}}, "r²SCAN": {"moments_and_shares": "within VASP's atomic spheres", "nearest_atoms_of_the_replaced_atom_Å": {"O": [1.95, 1.95, 1.95, 1.95, 1.95, 1.95]}, "by_charge": {"+2": {"is_settled": false, "nearest_atoms_Å": {"O": [1.79, 1.79, 1.9, 1.91, 1.92, 1.93]}, "guest_off_its_site_Å": 0.23, "largest_move_of_a_host_atom_Å": 0.64, "the_cell's_moment_μB": 0, "highest_filled_orbital": {"eV": -0.14, "percent_on_the_guest": 0}, "lowest_empty_orbital": {"eV": 2.23, "percent_on_the_guest": 0}}, "+1": {"is_settled": false, "nearest_atoms_Å": {"O": [1.87, 1.89, 1.89, 1.91, 1.92, 1.92]}, "guest_off_its_site_Å": 0.06, "largest_move_of_a_host_atom_Å": 0.12, "percent_of_the_trapped_carrier_on_the_guest": 0}, "0": {"nearest_atoms_Å": {"O": [1.91, 1.91, 1.91, 1.91, 1.91, 1.91]}, "guest_off_its_site_Å": 0.0, "largest_move_of_a_host_atom_Å": 0.05, "the_cell's_moment_μB": 0, "highest_filled_orbital": {"eV": -0.15, "percent_on_the_guest": 0}, "lowest_empty_orbital": {"eV": 2.67, "percent_on_the_guest": 0}}}}, "HSE06": {"moments_and_shares": "Hirshfeld's and Voronoi's, in our DFT code", "nearest_atoms_of_the_replaced_atom_Å": {"O": [1.95, 1.95, 1.95, 1.95, 1.95, 1.95]}, "by_charge": {"+2": {"is_settled": false, "nearest_atoms_Å": {"O": [1.78, 1.78, 1.9, 1.91, 1.93, 1.93]}, "guest_off_its_site_Å": 0.26, "largest_move_of_a_host_atom_Å": 0.71, "the_cell's_moment_μB": 0, "highest_filled_orbital": {"eV": -0.13, "percent_on_the_guest": 0}, "lowest_empty_orbital": {"eV": 3.88, "percent_on_the_guest": 0}}, "0": {"nearest_atoms_Å": {"O": [1.92, 1.92, 1.92, 1.92, 1.92, 1.92]}, "guest_off_its_site_Å": 0.0, "largest_move_of_a_host_atom_Å": 0.04, "the_cell's_moment_μB": 0, "highest_filled_orbital": {"eV": -0.15, "percent_on_the_guest": 0}, "lowest_empty_orbital": {"eV": 3.81, "percent_on_the_guest": 0}}}}, "DD-RSH-CAM": {"moments_and_shares": "Hirshfeld's and Voronoi's, in our DFT code", "nearest_atoms_of_the_replaced_atom_Å": {"O": [1.95, 1.95, 1.95, 1.95, 1.95, 1.95]}, "by_charge": {"+2": {"is_settled": false, "nearest_atoms_Å": {"O": [1.77, 1.78, 1.9, 1.91, 1.92, 1.93]}, "guest_off_its_site_Å": 0.27, "largest_move_of_a_host_atom_Å": 0.72, "the_cell's_moment_μB": 0, "highest_filled_orbital": {"eV": -0.11, "percent_on_the_guest": 0}, "lowest_empty_orbital": {"eV": 4.85, "percent_on_the_guest": 0}}, "0": {"nearest_atoms_Å": {"O": [1.92, 1.92, 1.92, 1.92, 1.92, 1.92]}, "guest_off_its_site_Å": 0.0, "largest_move_of_a_host_atom_Å": 0.04, "the_cell's_moment_μB": 0, "highest_filled_orbital": {"eV": -0.16, "percent_on_the_guest": 0}, "lowest_empty_orbital": {"eV": 4.77, "percent_on_the_guest": 0}}}}}, "structure": {"host": {"relaxed_in": "r²SCAN", "relaxed_by": "our DFT code", "cell": {"a": 3.907}, "sites": [["Sr", "1a", 0, 0, 0], ["Ti", "1b", 0.5, 0.5, 0.5], ["O", "3c", 0, 0.5, 0.5]], "starting_structure": "a measured one from the Crystallography Open Database"}, "defect_in_r²SCAN": {"supercell_vectors_Å": [[3.907, 7.813, 3.907], [3.907, 3.907, -7.813], [-3.907, 7.813, -3.907]], "the_16_nearest_atoms_from_the_guest_by_charge_Å": {"+2, not settled": [["O", 1.77, -0.23, 0.01], ["O", -0.3, 1.77, 0.0], ["O", -0.09, -0.09, -1.89], ["O", -0.07, -0.09, 1.91], ["O", -1.78, -0.71, 0.02], ["O", -0.66, -1.82, 0.01], ["Sr", 1.8, 1.8, 1.99], ["Sr", 1.82, 1.83, -2.02], ["Sr", 1.81, -2.1, -1.98], ["Sr", 1.81, -2.11, 1.98], ["Sr", -2.11, 1.81, -1.99], ["Sr", -2.12, 1.82, 2.0], ["Sr", -2.18, -2.18, -2.04], ["Sr", -2.18, -2.18, 2.07], ["Ti", -0.21, 3.74, -0.01], ["Ti", 3.77, -0.16, 0.0]], "+1, not settled": [["O", 1.87, 0.01, 0.0], ["O", -0.12, -1.88, 0.0], ["O", -0.14, 1.88, 0.0], ["O", -1.91, -0.01, 0.0], ["O", -0.03, 0.0, -1.92], ["O", -0.02, 0.0, 1.92], ["Sr", 1.88, -1.94, -1.94], ["Sr", 1.9, -1.95, 1.95], ["Sr", 1.89, 1.94, 1.96], ["Sr", 1.89, 1.95, -1.97], ["Sr", -2.02, -1.96, -1.97], ["Sr", -2.01, 1.96, -1.98], ["Sr", -2.01, 1.97, 1.98], ["Sr", -2.02, -1.97, 1.98], ["Ti", 3.85, 0.01, 0.0], ["Ti", -0.06, 0.0, 3.88]], "0": [["O", 0.01, 1.91, 0.0], ["O", 0.0, 0.0, 1.91], ["O", 0.0, -1.91, 0.0], ["O", 0.01, 0.0, -1.91], ["O", -1.91, 0.0, 0.0], ["O", 1.91, 0.0, 0.0], ["Sr", -1.95, 1.94, -1.94], ["Sr", -1.94, 1.94, 1.95], ["Sr", -1.95, -1.95, -1.95], ["Sr", 1.95, 1.95, 1.95], ["Sr", 1.95, 1.95, -1.95], ["Sr", -1.95, -1.95, 1.95], ["Sr", 1.94, -1.95, -1.95], ["Sr", 1.95, -1.95, 1.95], ["Ti", 0.0, 3.88, 0.0], ["Ti", -3.88, 0.0, 0.0]]}}}, "notes": {"on all the methods": ["The perfect crystal gains by a distortion that a defect or a carrier set off in another calculation, so it is probably unstable at 0 K. These numbers count from the undistorted form, and a state whose cell has taken up that distortion comes out too low.", "Charges from +2 to −2 were calculated, in a supercell of 60 atoms whose images lie 9.6 Å apart. There, at one mean-value k-point, away from Γ, VASP relaxed 31 defect structures with PBEsol, and then, with r²SCAN, the best at each charge that the defect held. A relaxation stops, often at its first step in the second functional, once it is predicted to gain under 4 meV more in the first or 8 meV in the second (16 after its first step), and that gain is counted. One that runs out of steps may have up to 50 meV left. The size correction (after Kumagai and Oba) uses a static permittivity taken as over 200. In our DFT code's perturbation theory with r²SCAN a polar vibration is imaginary, at 91i cm⁻¹, so the crystal has no static permittivity of its own, and that vibration is taken as real and very soft. Of the structures in PBEsol, 16 began from random distortions, at charges of +2 and 0, and twelve of these came to no usable end. Where PBEsol left other forms near the best there, the lowest few were relaxed in r²SCAN too. That stage found no clearly lower state that is counted.", "An electron that might trap itself beside it wasn't sought.", "This Ge has no valence electron left to give once the defect's charge is 0, so at +2 the further holes are on the host's atoms.", "Only the nearest neighbours are listed, so longer bonds may be left out.", "Every value leaves out spin–orbit coupling, which in r²SCAN narrows the host's gap by 0.02 eV (1%).", "The host was relaxed with its symmetry kept. On a coarser k-mesh that both codes took, VASP's gap with the supercell's PAW files differs from our DFT code's in HSE06 by −0.077 eV (−2.3%), and in DD-RSH-CAM by −0.089 eV (−2.1%). The conduction-band bottom is set by our DFT code's gap, so depths below it from VASP's cells would change by as much against VASP's own.", "DD-RSH-CAM's share of exact exchange comes from the electronic permittivity in r²SCAN, and wasn't made self-consistent. Fitted to the screening in the random-phase approximation on r²SCAN's bands, its inverse range is 1.43 Å⁻¹.", "The search can still miss a lower structure. In 91 settled defects of a random sample, twelve further random starting structures at each charge that they held lowered the least energy at some Fermi level by over 0.1 eV in 11, in r²SCAN's first supercell. The median of those falls was 0.4 eV (17% of the gap), and the largest 1.9 eV. Counting unstable charges too, 27 of 424 states fell by over 0.1 eV. This record's values include no such further random structures.", "To scale any error here, 0.1 eV is 3% of this crystal's gap in HSE06. The tests and other runs of ours that the methods' notes cite mostly used earlier builds of the programs."], "on r²SCAN": ["Aligned by the mean electrostatic potential, HSE06's valence-band top lies 0.70 eV below r²SCAN's, and its conduction-band bottom 0.39 eV above r²SCAN's, whose gap is 2.24 eV with the supercell's settings. Unless it is said below, a deep level stays put while those edges move, so its depth changes by that edge's shift.", "With r²SCAN, VASP also relaxed the states that are stable or nearly so in a larger supercell, of 130 atoms whose images lie 12.4 Å apart, and corrected them likewise. That changed their energies by +0.04 eV at +2, −0.01 eV at +1 with the hole trapped, −0.02 eV at +1 with the hole trapped in another way and −0.02 eV at 0. The results include those changes, while the structures and the relaxation that follows a capture are the first cell's. Any other charge takes the change of the nearest one that was repeated without a trapped carrier. Counting from the valence-band top, the first cell alone gave (+2/+1) unsettled at 0.07 eV; (+1/0) at 0.30 eV. Not all of that is settled.", "At a charge of 0, it has 6 O at 1.91 Å, where Ti had 6 O at 1.95 Å. At a charge of +2, it has 6 O at 1.79 to 1.93 Å, where Ti had 6 O at 1.95 Å, and two O have formed a bond of 1.58 Å. At a charge of +1 the defect has the localised hole. 53% of its orbital is on one O, with 22% in all on two more O nearby. The first O's bond to Ge, of 1.91 Å, hardly changes, its bond to Ti, of 1.97 Å, lengthens by 0.17 Å, and its 4 bonds to Sr, of 2.75 Å, lengthen by 0.04 Å.", "The following capture's numbers are only for information, and aren't settled, since the energy of one of its two charges isn't. At a charge of +1 the defect can capture an electron from the conduction-band bottom, which frees 3.03 eV. The atoms then move, by 1.7 amu^½ Å in mass-weighted distance, and give 0.83 eV to phonons, so the emission peaks at 2.20 eV. Of that relaxation, 0.33 eV is the correction for the cell's size, mostly for the ions' polarisation beyond it. The motion and its forces are only those within the cell. By the forces that set off that motion, the phonons' mean energy is 60 meV, and so the Huang–Rhys factor is 14. That makes the band 0.53 eV wide at half its height in the cold, and 0.58 eV at 300 K. The two states' parabolas cross 1.5 eV up, which is the classical barrier to capture without light. Any error in HSE06's gap passes into these energies.", "At a charge of +2, some of the holes are in a bond between the host's own O atoms. In r²SCAN the lowest such bond that we found in the perfect crystal, calculated likewise, has its own level (+2/0) 0.34 eV above the valence-band top. The defect's state in r²SCAN lies 0.37 eV higher than it would with such holes in such bonds far away, so they are taken as the host's, and that method counts no charge from +2 up. A hole traps itself beside it by 0.30 eV, and in the perfect crystal by perhaps 0.15 eV, so the defect hardly binds it, and the energy and levels at a charge of +1 aren't counted. Whether a charge more positive than 0 is stable isn't known, since that turns on an energy that this method can't give.", "These numbers aren't settled, and are only for information. With the Fermi level at the valence-band top, the formation energy came out at −0.20 eV at a charge of +2 and −0.19 eV at +1. A localised carrier's energy is from an orbital of the distorted cell without it, and moves with its band edge from r²SCAN to HSE06. Counted from the valence-band top, the runs put the level (+2/+1) at 0.01 eV and the level (+1/0) at 0.30 eV.", "O₂ is taken as no richer than at 1000 K and 1 bar, and all else is at 0 K.", "In such a compound of Ti, HSE06's gap may be too wide as well as too narrow, and the levels' depths err with it. The edges' error also passes into the formation energies of charged states, and of those with a shallow or localised carrier.", "The chemical potentials rest on energies at 0 K in r²SCAN, by our DFT code, of the elements, the host and any competing phases, each relaxed within its symmetry and searched for lower magnetic states in small cells. Those phases were picked from lists of known and predicted crystals by earlier calculations and learned potentials' estimates, so one may have been missed. Unmeasured cells that seem to be only the host with a little of the guest weren't counted.", "The formation energy depends only on the difference between the two chemical potentials, and other pairs may give the same.", "Between the charges +2 and 0 this Ge's Bader charge changes by only 0.03 e, so the carriers that make that difference probably lie mostly on the host's atoms."], "on HSE06": ["Our DFT code then relaxed the perfect cell and three of the defect's structures in HSE06, on the same lattice. The perfect cell's atoms hardly moved. The valence-band top is the perfect cell's highest level, moved by HSE06's step from its k-point to the true top, and the gap of 3.3 eV is HSE06's by our DFT code.", "The study in r²SCAN has these doubts. At a charge of +2, some of the holes are in a bond between the host's own O atoms. In r²SCAN the lowest such bond that we found in the perfect crystal, calculated likewise, has its own level (+2/0) 0.34 eV above the valence-band top. The defect's state in r²SCAN lies 0.37 eV higher than it would with such holes in such bonds far away, so they are taken as the host's, and that method counts no charge from +2 up. A hole traps itself beside it by 0.30 eV, and in the perfect crystal by perhaps 0.15 eV, so the defect hardly binds it, and the energy and levels at a charge of +1 aren't counted. Whether a charge more positive than 0 is stable isn't known, since that turns on an energy that this method can't give. The hybrid started only from its structures, so a level beside a charge of +1 isn't settled here either.", "At a charge of +2, some of the holes are in a bond between the host's own O atoms. In HSE06 the lowest such bond that we found in the perfect crystal, calculated likewise, has its own level (+2/0) 0.53 eV above the valence-band top. The defect's state in HSE06 lies 0.33 eV higher than it would with such holes in such bonds far away, so they are taken as the host's, and that method counts no charge from +2 up. Whether a charge more positive than 0 is stable isn't known.", "At each structure's end our DFT code searched for a lower electronic state, with the net spin free. The atoms were held in that search, so it can miss a state that is lower only once they have moved. For the states that count it found none more than 0.03 eV lower.", "With r²SCAN, VASP also relaxed the states that are stable or nearly so in a larger supercell, of 130 atoms whose images lie 12.4 Å apart, and corrected them likewise. That changed their energies by +0.04 eV at +2, −0.02 eV at +1 and −0.02 eV at 0. HSE06 wasn't run in that cell, and its energies at those charges are given the same changes. Any other charge takes the change of the nearest one that was repeated without a trapped carrier. Where its own hole is spread and not trapped, that state takes the change of the one without it.", "As the Fermi level rises through the gap, the defect's charge seems to go from +2 to 0. (+2/0) isn't settled, and came out 0.37 eV above the valence-band top and 2.96 eV below the conduction-band bottom. It takes more than one electron at once (negative U), and there the charge +1 lies 0.18 eV higher. No negative state was found to be stable in the gap.", "Counting from the valence-band top, the study from r²SCAN's energies, in the same gap, has (+2/+1) unsettled at 0.01 eV; (+1/0) at 0.30 eV. That study's energy at a charge of +1 isn't plain r²SCAN's, whose self-interaction tends to spread a carrier. The trapped hole's energy is taken from its orbital, as calculated in the same structure without that carrier. Not all of that study's levels are settled.", "At a charge of 0, it has 6 O at 1.92 Å, where Ti had 6 O at 1.95 Å. At a charge of +2, it has 6 O at 1.78 to 1.93 Å, where Ti had 6 O at 1.95 Å, and lies 0.3 Å off the site, and 2 O atoms have moved 0.6 to 0.7 Å off their sites, and two O have formed a bond of 1.52 Å.", "The defect's own relaxation in HSE06 gained 0.09 eV at +2, 0.03 eV at +1 and 0.01 eV at 0.", "The following capture's numbers are only for information, and aren't settled, since one of its two states isn't counted as stable. At a charge of +2 the defect can capture an electron from the conduction-band bottom, which frees 2.79 eV. Its luminescence isn't settled, since with the atoms held the charge of +1 didn't stay on the defect, so these numbers are only for information. The atoms then move, by 4.4 amu^½ Å in mass-weighted distance, and give 3.22 eV to phonons, which is more than that, so it gives off no light. Of that relaxation, 0.10 eV is the correction for the cell's size, mostly for the ions' polarisation beyond it. The motion and its forces are only those within the cell. By the forces that set off that motion, the phonons' mean energy is 6 meV, and so the Huang–Rhys factor is 519. The two states' parabolas cross 0.01 eV up, which is the classical barrier to capture without light. Any error in HSE06's gap passes into these energies. This capture is at the level (+2/+1), 0.54 eV above the valence-band top and 2.79 eV below the conduction-band bottom. That isn't among the levels above, since the state at a charge of +1 misses being stable by 0.18 eV where it comes nearest. In that state, with one unpaired electron and 62% of the atoms' spin on one O, it has 6 O at 1.85 to 1.95 Å, where Ti had 6 O at 1.95 Å.", "In such a compound of Ti, HSE06's gap may be too wide as well as too narrow, and the levels' depths err with it."], "on DD-RSH-CAM": ["Our DFT code then relaxed the perfect cell and three of the defect's structures in DD-RSH-CAM, on the same lattice. The perfect cell's atoms hardly moved. The valence-band top is the perfect cell's highest level, moved by DD-RSH-CAM's step from its k-point to the true top, and the gap of 4.3 eV is DD-RSH-CAM's by our DFT code. DD-RSH-CAM's share of exact exchange falls from 100% at short range to 18% at long range, which is the inverse of the crystal's electronic permittivity, and is half way between at 0.3 Å. Where a band edge is made of d levels whose shell isn't full, DD-RSH-CAM's gap can be far too wide: by 1 to 3 eV in the monoxides from MnO to NiO (Liu et al., 2020, J. Phys.: Condens. Matter 32, 015502). In our tests it is 0.7 eV too wide in TiO₂, whose shell is empty, and in LiCoO₂, whose cobalt has no moment, it is 6.5 eV where HSE06 gives 4.2.", "The study in r²SCAN has these doubts. At a charge of +2, some of the holes are in a bond between the host's own O atoms. In r²SCAN the lowest such bond that we found in the perfect crystal, calculated likewise, has its own level (+2/0) 0.34 eV above the valence-band top. The defect's state in r²SCAN lies 0.37 eV higher than it would with such holes in such bonds far away, so they are taken as the host's, and that method counts no charge from +2 up. A hole traps itself beside it by 0.30 eV, and in the perfect crystal by perhaps 0.15 eV, so the defect hardly binds it, and the energy and levels at a charge of +1 aren't counted. Whether a charge more positive than 0 is stable isn't known, since that turns on an energy that this method can't give. The hybrid started only from its structures, so a level beside a charge of +1 isn't settled here either.", "At a charge of +2, some of the holes are in a bond between the host's own O atoms. In DD-RSH-CAM the lowest such bond that we found in the perfect crystal, calculated likewise, has its own level (+2/0) 1.04 eV above the valence-band top. The defect's state in DD-RSH-CAM lies 0.19 eV higher than it would with such holes in such bonds far away, so they are taken as the host's, and that method counts no charge from +2 up. Whether a charge more positive than 0 is stable isn't known.", "At each structure's end our DFT code searched for a lower electronic state, with the net spin free. The atoms were held in that search, so it can miss a state that is lower only once they have moved. For the states that count it found none more than 0.03 eV lower.", "With r²SCAN, VASP also relaxed the states that are stable or nearly so in a larger supercell, of 130 atoms whose images lie 12.4 Å apart, and corrected them likewise. That changed their energies by +0.04 eV at +2, −0.02 eV at +1 and −0.02 eV at 0. DD-RSH-CAM wasn't run in that cell, and its energies at those charges are given the same changes. Any other charge takes the change of the nearest one that was repeated without a trapped carrier. Where its own hole is spread and not trapped, that state takes the change of the one without it.", "As the Fermi level rises through the gap, the defect's charge seems to go from +2 to 0. (+2/0) isn't settled, and came out 0.95 eV above the valence-band top and 3.32 eV below the conduction-band bottom. It takes more than one electron at once, but there the charge +1 lies 0.08 eV higher, so near that a negative U isn't shown. No negative state was found to be stable in the gap.", "Counting from the valence-band top, the study from r²SCAN's energies, in HSE06's gap of 3.3 eV, has (+2/+1) unsettled at 0.01 eV; (+1/0) at 0.30 eV. That puts (+1/0) 3.03 eV below HSE06's conduction-band bottom. That study's energy at a charge of +1 isn't plain r²SCAN's, whose self-interaction tends to spread a carrier. The trapped hole's energy is taken from its orbital, as calculated in the same structure without that carrier. Not all of that study's levels are settled.", "At a charge of 0, it has 6 O at 1.92 Å, where Ti had 6 O at 1.95 Å. At a charge of +2, it has 6 O at 1.77 to 1.93 Å, where Ti had 6 O at 1.95 Å, and lies 0.3 Å off the site, and 2 O atoms have moved 0.6 to 0.7 Å off their sites, and two O have formed a bond of 1.50 Å.", "The defect's own relaxation in DD-RSH-CAM gained 0.15 eV at +2, 0.09 eV at +1 and 0.02 eV at 0.", "The following capture's numbers are only for information, and aren't settled, since one of its two states isn't counted as stable. At a charge of +2 the defect can capture an electron from the conduction-band bottom, which frees 3.24 eV. Its luminescence isn't settled, since with the atoms held the charge of +1 didn't stay on the defect, so these numbers are only for information. The atoms then move, by 4.5 amu^½ Å in mass-weighted distance, and give 3.45 eV to phonons, which is more than that, so it gives off no light. Of that relaxation, 0.08 eV is the correction for the cell's size, mostly for the ions' polarisation beyond it. The motion and its forces are only those within the cell. By the forces that set off that motion, the phonons' mean energy is 6 meV, and so the Huang–Rhys factor is 628. The two states' parabolas cross 0.00 eV up, which is the classical barrier to capture without light. Any error in DD-RSH-CAM's gap passes into these energies. This capture is at the level (+2/+1), 1.03 eV above the valence-band top and 3.24 eV below the conduction-band bottom. That isn't among the levels above, since the state at a charge of +1 misses being stable by 0.08 eV where it comes nearest. In that state, with one unpaired electron and 74% of the atoms' spin on one O, it has 6 O at 1.83 to 1.98 Å, where Ti had 6 O at 1.95 Å."]}, "run_times": ["HSE06 single point, with a search for lower states, in our DFT code, 2 runs (60 atoms): 207 to 547 s each on 8 vCPUs (AMD EPYC, Intel Xeon).", "HSE06 relaxation, with a search for lower states, in our DFT code, 4 runs (60 atoms): 83 to 511 s each on 8 vCPUs (AMD EPYC, Intel Xeon).", "HSE06 band edges of the host in our DFT code (5 atoms): 6 s on 16 vCPUs (AMD EPYC).", "DD-RSH-CAM single point, with a search for lower states, in our DFT code, 2 runs (60 atoms): 386 to 1,378 s each on 8 vCPUs (AMD EPYC, Intel Xeon).", "DD-RSH-CAM relaxation, with a search for lower states, in our DFT code, 4 runs (60 atoms): 120 to 1,478 s each on 8 vCPUs (AMD EPYC).", "DD-RSH-CAM band edges of the host in our DFT code (5 atoms): 7 s on 16 vCPUs (AMD EPYC).", "HSE06 single point of a reference in our DFT code, 2 runs (2 atoms): 20 to 37 s each on 8 vCPUs (AMD EPYC).", "r²SCAN single point, with a search for lower states, in our DFT code, 4 runs (60 atoms): 38 to 89 s each on 8 vCPUs (AMD EPYC, Intel Xeon).", "r²SCAN single point of a reference in our DFT code, 2 runs (2 atoms): 4 to 6 s each on 8 vCPUs (AMD EPYC)."]}